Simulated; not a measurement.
{"formula": "NaRhBi", "space_group": "P4/nmm", "property": "electric field gradients and quadrupole couplings", "method": {"name": "r²SCAN", "program": "dft", "known_error": "In our tests on 74 crystals, 83 quadrupole couplings of various elements lay typically 10% from the measured ones, and within 25% four times in five, though small ones can be far off."}, "notes": ["The gradients are for atoms at rest. Vzz is the tensor's principal value of largest size. A coupling is the size of eQVzz/h, for the isotope's tabulated quadrupole moment Q (Stone, IAEA, INDC(NDS)-0833, 2021, and for Bi arXiv:2503.19488). The gradients are calculated with harder PAW data than usual, which can change the gradients at elements other than Bi by about a tenth.", "Spin–orbit coupling is left out, which can move the gradients at and beside Bi. In our tests it moved some heavy elements' by next to nothing, and Bi's in Bi₂Se₃ by over half."], "caution": "Some of these results are doubtful; see the notes after them.", "values": {"sites": {"Na": {"Vzz_1e21_V_per_m2": -0.41, "asymmetry": 0.0, "isotope": "23Na", "quadrupole_coupling_size_MHz": 1.02, "highest_NQR_line_MHz": 0.51}, "Rh": {"Vzz_1e21_V_per_m2": 0.24, "asymmetry": 0.0}, "Bi": {"Vzz_1e21_V_per_m2": -17.3, "asymmetry": 0.0, "Vzz_axis": "along c", "isotope": "209Bi", "quadrupole_coupling_size_MHz": 177, "highest_NQR_line_MHz": 29.4}}}, "structure": {"origin_choice": 2, "cell": {"a": 4.347, "c": 7.344}, "sites": [["Na", "2c", 0.25, 0.25, 0.3206], ["Rh", "2a", 0.75, 0.25, 0], ["Bi", "2c", 0.25, 0.25, 0.7791]], "relaxed_in": "r²SCAN", "starting_structure": "a calculated one from the Alexandria database"}, "ground_state": {"method": "r²SCAN", "program": "dft", "energy_above_hull_meV_per_atom": 25, "magnetic_order": "none"}, "notes_on_the_results": {"notes": ["By Löwdin's projections, Bi's p orbital along the axis of Vzz holds 1.29 electrons, and the two across it 1.19 each on average. These counts move charge from anions to cations, so they compare only between sites with like neighbours, and to about 0.03 electron. In our tests an imbalance of under 0.2 electron followed the gradient poorly.", "At Na and Rh, a coarser mesh of k-points may change the gradient by up to a quarter, or by 0.04 × 10²¹ V/m² where it is small."]}, "run_times": {"this_property": ["r²SCAN single point with electric field gradients (6 atoms, 2,800 k-points, 800 eV cutoff): 34 s on 16 vCPUs (Intel Xeon).", "r²SCAN single point with electric field gradients (6 atoms, 1,440 k-points, 800 eV cutoff): 78 s on 4 vCPUs (Intel Xeon).", "r²SCAN single point (6 atoms, 640 k-points): 20 s on 4 vCPUs (Intel Xeon).", "Together these used 16 vCPU-minutes."]}}